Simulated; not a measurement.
{"step": "SiCl4* → SiCl3* + Cl*", "covered_by": "Cl*, 6 in the cell, or 5.2 a nm²", "face": "NiSi₂(111)", "about": "Part of a network of reactions for the thermal atomic layer deposition of NiSi2 on itself. The slab was cut from the crystal at rev-vdW-DF2's lattice (a = 5.437 Å), and is 10.9 Å thick, with its lowest 50% of atoms held and Si outermost. In rev-vdW-DF2 it had the lowest surface energy of 18 endings of 9 low-index faces that aren't polar, each in its smallest cell, at chemical potentials midway between those of the film's equilibria with its two neighbouring solids. In rev-vdW-DF2's tests of this slab with Cl, CO and an adatom, a finer k-mesh than the energies' moved an energy of adsorption by up to 0.02 eV (2.5%), a wider cell (where the site was the same) by 0.009 eV (1.1%), and more held layers by 0.01 eV (1.2%), where the percentages are of those energies' mean size.", "method": "Plane-wave PAW DFT in our DFT code. rev-vdW-DF2 made the structures and vibrations, from starts that learned potentials proposed, and r²SCAN+rVV10, optB88-vdW and RPBE are single points on those structures. optB88-vdW is close kin to rev-vdW-DF2, so their agreement shows little. RPBE has no dispersion, so it binds large fragments too weakly, to the slab and to each other. A star marks what is adsorbed. Energies are electronic, with no zero-point energy unless they say so. PET-MAD ran with D3 dispersion. The slab is Ni36Si72, with its lowest 54 atoms held, in a cell of 1.15 nm² by 30 Å, with a dipole correction. Its k-mesh is 2×2 shifted for structures and 3×3 shifted for energies, which are extrapolated from a Gaussian smearing of 0.2 eV. Each energy had a search for lower electronic states. rev-vdW-DF2's also tested for a magnet, and the other methods have spin only where it found one. In a bond or a structure the slab's atoms are marked (s) and the layer's (l), and z is from the slab's highest atom under the layer alone. Atoms count as bonded within 1.22 times the sum of their covalent radii plus 0.1 Å, and hollows of different stacking aren't told apart. Wavenumbers are with the slab held still, so by the reduced mass the stretch of a bond to one of its atoms is too low, by up to about half where that atom is much the lighter. The layer is held still too, so the stretch of a heavy atom's bond to one of its light atoms can be several times too low. The layer's copies are spectators, and whatever the equation names is added to them. Every structure has that same count, which stay whole on the slab but are arranged anew, and its energy is taken against the layer alone, as its own search arranged it, which needn't be the lowest way. What is added can squeeze the spectators into the rest of a small cell, which can cost more than on a wide face at this coverage. Only a metal atom that is added, bare or in a complex, may bond to spectators, and not if one of its ligands is their like. Any other bond to one counts as another species, and so as another step. Whether such a layer would form, or last at a process's temperature, isn't tested here. Each reactant and product is at its lowest found, in a cell of its own with the whole layer. But SiCl4* was sought by landing the free molecule, so a lower form may lie behind a barrier. A path may pass through such a form, and the values still count from the given one.", "the_layer_alone_in_rev-vdW-DF2": {"copies_by_their_bonds": {"Cl to 1 Si": 6}}, "search": "The learned potential PET-MAD began 18 scans and 40 guesses with the bonds half made, tried tops in 96 further arrangements of the spectators, and refined the lowest. DFT tried 3 of its lowest paths, and a lower one may exist. Moves between sites, of the spectators too, are taken to be faster than the step.", "known_errors": ["Against 15 barriers of small molecules on Ru, Rh, Ir and NiAl, derived from measurements (three are those of functionals that match molecular beams, one of them RPBE), the mean absolute error was 0.41 eV (46% of the mean size) in rev-vdW-DF2, 0.50 (55%) in r²SCAN+rVV10, 0.35 (39%) in optB88-vdW and 0.16 (18%) in RPBE. On average rev-vdW-DF2 put the 7 from the gas 0.56 eV (77%) too low, the 5 splittings on the surface 0.29 eV (31%) too low and the 3 recombinations 0.28 eV (22%) too high. In rev-vdW-DF2, 29 differences between them of over 0.2 eV (0.87 on average) were 58% off, and 86% had the right sign. So rev-vdW-DF2 missed our pass mark (0.2 eV and 25%, with differences under 50% off and 85% right in sign). RPBE met it. Trends between faces are barely tested. No measured case had a halogen, a precursor or a large ligand, or was on Mo or a silicide.", "That check is of clean faces. Among spectators only two values were checked, water's binding among O on Ru and CO's barrier to burning among O on Rh (with 0.44 of a layer, against the measured 0.5), and the mean absolute error was 0.18 eV (20% of the mean size) in rev-vdW-DF2, 0.33 (37%) in r²SCAN+rVV10, 0.18 (21%) in optB88-vdW and 0.27 (30%) in RPBE. These are too few for a pass.", "A lower arrangement may exist. A fragment that is no step's reactant has seldom had such a start.", "Of 161 random states and tops on covered faces, a search twice as long from another seed found one lower by over 0.1 eV for 29 (18%), by 1.12 eV at most, and only a higher one for 25. It found one for 1 of the 2 that had none.", "In 14 random cases with no spin in the narrower cells, VASP's r²SCAN+rVV10 gave the saddles' heights over their two ends within 0.008 eV of this program's on average (1.0% of their mean size), and 0.04 eV at worst."], "outcome": "The top is a saddle that was converged on DFT's forces, with a negative curvature along its mode. DFT relaxations from its two sides gave the structures before and after it. Those could stop at 0.05 eV/Å, so either may be a shelf and no true minimum.", "top_above_the_reactants_eV": {"covered": {"rev-vdW-DF2": 1.3, "r²SCAN+rVV10": 1.41, "optB88-vdW": 1.33, "RPBE": 1.76, "range": "0.46 eV, 32% of their mean size (0.11 eV without RPBE)"}, "clean": {"rev-vdW-DF2": 0.61, "r²SCAN+rVV10": 0.79, "optB88-vdW": 0.62, "RPBE": 1.05}}, "top_above_the_free_molecule_eV": {"covered": {"rev-vdW-DF2": 0.76, "r²SCAN+rVV10": 0.9, "optB88-vdW": 0.62, "RPBE": 1.94, "range": "1.32 eV, 125% of their mean size (0.28 eV without RPBE)", "signs": "agree"}, "clean": {"rev-vdW-DF2": 0.21, "r²SCAN+rVV10": 0.37, "optB88-vdW": 0.1, "RPBE": 1.28}}, "top_above_the_products_eV": {"covered": {"rev-vdW-DF2": 1.52, "r²SCAN+rVV10": 1.72, "optB88-vdW": 1.53, "RPBE": 1.37, "range": "0.35 eV, 23% of their mean size (0.20 eV without RPBE)"}, "clean": {"rev-vdW-DF2": 1.67, "r²SCAN+rVV10": 1.95, "optB88-vdW": 1.69, "RPBE": 1.85}}, "reaction_energy_eV": {"covered": {"rev-vdW-DF2": -0.22, "r²SCAN+rVV10": -0.31, "optB88-vdW": -0.2, "RPBE": 0.39, "range": "0.70 eV, 250% of their mean size (0.11 eV without RPBE)", "signs": "differ, but only by RPBE's"}, "clean": {"rev-vdW-DF2": -1.06, "r²SCAN+rVV10": -1.16, "optB88-vdW": -1.07, "RPBE": -0.8}}, "rise_of_the_top_from_the_clean_face_eV": {"rev-vdW-DF2": 0.55, "r²SCAN+rVV10": 0.53, "optB88-vdW": 0.52, "RPBE": 0.67, "range": "0.15 eV, 26% of their mean size (0.03 eV without RPBE)", "signs": "agree"}, "rates": {"about": "By transition-state theory, at kT/h over the highest in free energy of the top and the two sides, with no tunnelling, diffusion or count of equivalent paths. Where two fragments meet, a constant is per site, and is to be multiplied by both coverages. The adsorbate's atoms vibrate harmonically on a rigid slab, with imaginary modes and those under 50 cm⁻¹ raised to that, which understates the entropy of what is loosely bound. They leave out the layer's own vibrations and the entropy of its arrangements.", "°C": [200, 300, 400], "forward": {"rev-vdW-DF2_zero_point_change_to_the_top_eV": -0.04, "rev-vdW-DF2_prefactor_over_the_top_at_300_°C_per_s": "3.7e+12", "log10_rate_constant_per_s": {"rev-vdW-DF2": [-1.0, 1.4, 3.1], "r²SCAN+rVV10": [-2.1, 0.5, 2.3], "optB88-vdW": [-1.2, 1.2, 2.9], "RPBE": [-5.8, -2.6, -0.3], "range": [4.8, 4.0, 3.4], "range_without_RPBE": [1.1, 0.9, 0.8]}}, "backward": {"rev-vdW-DF2_zero_point_change_to_the_top_eV": -0.02, "rev-vdW-DF2_prefactor_over_the_top_at_300_°C_per_s": "1.1e+13", "log10_rate_constant_per_s": {"rev-vdW-DF2": [-3.0, -0.2, 1.8], "r²SCAN+rVV10": [-5.1, -1.9, 0.4], "optB88-vdW": [-3.0, -0.2, 1.8], "RPBE": [-1.3, 1.2, 3.0], "range": [3.8, 3.1, 2.6], "range_without_RPBE": [2.1, 1.7, 1.4]}}, "from_the_gas": {"about": "Of an ideal gas that is trapped at every collision, and then either leaves or takes this step, on 15 sites a nm². It assumes a free way to where the path begins, which may be a ready hole in the layer, so the real chance may be orders of magnitude lower.", "collisions_per_site_and_s_at_10_Pa": [6200.0, 5600.0, 5200.0], "log10_chance_per_collision_if_the_way_in_is_free": {"rev-vdW-DF2": [-11.5, -9.9, -8.8], "r²SCAN+rVV10": [-13.0, -11.1, -9.8], "optB88-vdW": [-10.0, -8.6, -7.7], "RPBE": [-24.1, -20.3, -17.6], "range": [14.1, 11.7, 9.9], "range_without_RPBE": [3.0, 2.5, 2.1]}}}, "in_rev-vdW-DF2": {"apart": {"SiCl4*": "it lies clear of the slab", "Cl*": "Cl to 1 Si", "SiCl3*": "Si to 1 Si"}, "along_the_path": {"before": {"eV_against_the_top_on_the_structures_mesh": -1.27, "parting_Si2–Cl4_Å": 2.04, "bonded": "it lies clear of the slab"}, "top": {"eV_against_the_top_on_the_structures_mesh": 0.0, "parting_Si2–Cl4_Å": 2.52, "bonded": "Cl to 1 Si"}, "after": {"eV_against_the_top_on_the_structures_mesh": -1.12, "parting_Si2–Cl4_Å": 3.79, "bonded": "Si to 1 Si; Cl to 1 Si"}}, "at_the_top": {"bonds_to_the_slab_Å": {"Cl4–Si(s)": [2.21]}, "own_bonds_Å": {"Cl1–Si2": 2.05, "Si2–Cl3": 2.06, "Si2–Cl4": 2.52, "Si2–Cl5": 2.06}, "bader_charge_e": -0.38, "bader_charges_e": {"Cl1": -0.7, "Si2": 2.32, "Cl3": -0.68, "Cl4": -0.63, "Cl5": -0.69}, "work_function_eV": {"the_layer_alone": 5.64, "with_it": 5.49}, "wavenumbers_cm-1": "143i 28 36 39 59 66 102 114 149 177 204 249 404 527 554", "to_the_nearest_spectators_Å": ["Cl3–Cl(l) 3.47", "Cl3–Cl(l) 3.63", "Cl1–Cl(l) 3.64"], "structure_Å": "Cl1 0.00 0.00 3.14; Si2 1.72 1.12 3.14; Cl3 1.26 3.12 3.26; Cl4 3.24 -0.60 2.08; Cl5 2.76 0.76 4.88; Si(s) 3.39 -0.91 -0.10; Cl(l) -0.52 5.86 2.09; Cl(l) 3.42 5.79 2.08; Cl(l) -2.45 2.48 2.09"}}, "notes": ["The two faces' tops are bound in unlike ways, so their difference includes a change of path.", "In RPBE the reactant lies above the free molecule at this structure, so barriers and rates from that state mean little there."], "run_times": ["a search for a fragment's layers with the learned potential PET-MAD (126 atoms): 3,204 s on 16 vCPUs (AMD EPYC).", "anneals by molecular dynamics, and relaxations with a learned potential, and not DFT (114 atoms): 96 s on one shared H100.", "relaxations with a learned potential, and not DFT (114 atoms): 1 s on one shared H100.", "rev-vdW-DF2 relaxation of a slab in our DFT code, 3 runs (114 atoms): 76 to 90 s each on 16 vCPUs (AMD EPYC).", "rev-vdW-DF2 single point on a slab in our DFT code, with a search for lower electronic states, 4 runs (114 to 119 atoms): 23 to 1,041 s each on 16 vCPUs (AMD EPYC, Intel Xeon).", "a search for a fragment's poses with the learned potential PET-MAD (113 atoms): 900 s on 16 vCPUs (AMD EPYC).", "a search for a step's saddles with the learned potential PET-MAD, 2 runs (113 to 119 atoms): 2,037 to 3,083 s each on 16 vCPUs (AMD EPYC).", "a search for a fragment's poses among spectators with the learned potential PET-MAD (119 atoms): 533 s on 16 vCPUs (Intel Xeon).", "rev-vdW-DF2 search for a saddle and its ends in our DFT code, with the learned potential PET-MAD choosing the steps (119 atoms): 1,002 s on 16 vCPUs (AMD EPYC).", "r²SCAN+rVV10 single point on a slab in our DFT code, with a search for lower electronic states, 2 runs (114 to 119 atoms): 194 to 251 s each on 16 vCPUs (AMD EPYC, Intel Xeon).", "optB88-vdW single point on a slab in our DFT code, with a search for lower electronic states, 2 runs (114 to 119 atoms): 70 to 158 s each on 16 vCPUs (AMD EPYC, Intel Xeon).", "RPBE single point on a slab in our DFT code, with a search for lower electronic states, 2 runs (114 to 119 atoms): 47 to 49 s each on 16 vCPUs (AMD EPYC).", "rev-vdW-DF2 force constants of an adsorbate by finite differences in our DFT code (119 atoms): 762 s on 16 vCPUs (AMD EPYC)."]}